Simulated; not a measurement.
{"formula": "MgSc2S4", "space_group": "Fd-3m", "property": "point defect", "of": {"defect": "N on S's site"}, "method": {"name": "r²SCAN supercell at one k-point, searched from several starting structures in PBEsol, corrected for its size, and set against HSE06's band edges", "program": "VASP 6.6.1, with our DFT code for the band edges and the permittivity, and pydefect 0.10.1 for the correction", "known_error": "Twenty-four acceptors' levels were 0.26 eV from measured ones on average, and mostly too deep; formation energies were 0.5 eV off for Schottky and Frenkel pairs, nearly all in halides, and a like calculation of neutral oxygen vacancies was 0.8 eV off."}, "notes": ["The remaining notes are on the crystal's structure and ground state.", "The gap in r²SCAN is typically 20 to 30% too narrow, by our tests."], "caution": "Some of these results are doubtful; see the notes after them.", "values": {"stable_charges": null, "transition_levels": null, "formation_energy_with_fermi_level_at_valence_band_top_eV": null, "formation_energy_with_fermi_level_in_mid_gap_eV": null}, "structure": {"origin_choice": 2, "cell": {"a": 10.663}, "sites": [["Mg", "8a", 0.125, 0.125, 0.125], ["Sc", "16d", 0.5, 0.5, 0.5], ["S", "32e", 0.2577, 0.2577, 0.2577]], "relaxed_in": "r²SCAN", "starting_structure": "a measured one from the Crystallography Open Database"}, "ground_state": {"method": "r²SCAN", "program": "our DFT code", "energy_above_hull_meV_per_atom": 0, "magnetic_order": "none"}, "notes_on_the_results": {"notes": ["Charges from +3 to −1 were calculated, in a supercell of 56 atoms whose images lie 10.7 Å apart. There, at one mean-value k-point, away from Γ, VASP relaxed 13 defect structures with PBEsol, and then, with r²SCAN, the best at each charge that the defect held. A relaxation stops, often at its first step in the second functional, once it is predicted to gain under 4 meV more in the first or 8 meV in the second, and that gain is counted. One that runs out of steps may have up to 50 meV left. The size correction (after Kumagai and Oba) uses a static permittivity of 13.9.", "The band edges are HSE06's, by our DFT code, 2.6 eV apart. Aligned by the mean electrostatic potential, HSE06's valence-band top lies 0.35 eV below r²SCAN's, and its conduction-band bottom 0.28 eV above r²SCAN's, whose gap is 2.00 eV with the supercell's settings. Unless it is said below, a deep level stays put while those edges move, so its depth changes by that edge's shift.", "The defect's levels aren't settled, since at a charge of +3 the whole cell rearranged. Started from the same rearrangement, the perfect supercell gains nothing that matters in PBEsol, so the rearrangement is the defect's own, and reaches too far for this cell.", "The study goes on without counting those runs of the defect, so none of the numbers below is settled. That leaves no calculated state at a charge of +3, though one there may be stable. It may lie far lower, so any formation energy below may be far too high, and any charge beyond those that were calculated is a guess. As the Fermi level rises through the gap, the defect's charge goes from +2 to −1. (+2/−1) lies 0.49 eV above the valence-band top and 2.14 eV below the conduction-band bottom. It takes more than one electron at once (negative U), and there the charge +1 lies 0.20 eV higher and 0 lies 0.23 eV higher with its hole self-trapped (and its self-interaction taken out). A missing state could only deepen the acceptor level.", "At a charge of −1, it has 3 Sc at 2.12 Å and 1 Mg at 2.14 Å, where S had 1 Mg at 2.45 Å and 3 Sc at 2.59 Å, and lies 0.3 Å off the site. At a charge of +2, with one unpaired electron and 67% of the atoms' spin on one N, it has 1 S at 1.70 Å and 2 Sc at 2.12 Å, where S had 1 Mg at 2.45 Å and 3 Sc at 2.59 Å (of which 1 Mg is now 5.68 Å away and 1 Sc is now 3.79 Å away), and lies 2.0 Å off the site, and one Mg atom has moved 1.6 Å away from the defect's site.", "Formation energy, not settled: 1.68 eV with the Fermi level in mid-gap (1.52 eV at the valence-band top and 0.37 eV at the conduction-band bottom), under the conditions of growth that favour the defect most, with chemical potentials, counted from the elements at 0 K, of −1.03 eV for N and −1.47 eV for S, in equilibrium with N₂ gas at 1000 K and 1 bar, solid MgS from the Materials Project and solid ScN from the Materials Project.", "At a charge of 0 the defect can capture an electron from the conduction-band bottom, which frees 2.37 eV. Its luminescence isn't settled, since its levels aren't, so these numbers are only for information. The atoms then move, by 2.2 amu^½ Å in mass-weighted distance, and give 0.62 eV to phonons, so the emission peaks at 1.75 eV. Of that relaxation, 0.18 eV is the correction for the cell's size, mostly for the ions' polarisation beyond it. The motion and its forces are only those within the cell. By the forces that set off that motion, the phonons' mean energy is 34 meV, and so the Huang–Rhys factor is 18. That makes the band 0.34 eV wide at half its height in the cold, and 0.45 eV at 300 K. The two states' parabolas cross 1.2 eV up, which is the classical barrier to capture without light. Any error in HSE06's gap passes into these energies. This capture is at the level (0/−1), 0.27 eV above the valence-band top and 2.37 eV below the conduction-band bottom. That isn't among the levels above, since the state at a charge of 0 misses being stable by 0.23 eV where it comes nearest. In that state the hole traps itself. 40% of its orbital is on one S, with 22% in all on two more S nearby. The first S's bond to Mg, of 2.45 Å, lengthens by 0.05 Å, and its 3 bonds to Sc, of 2.59 Å, lengthen by between 0.10 and 0.23 Å.", "At a charge of +3 at least one starting structure didn't settle, or rearranged the whole cell, and is left out.", "These further numbers aren't settled. A state at a charge of +3 isn't counted, since the whole cell rearranged. If it is counted, then by r²SCAN's own states, at +3, +2, +1 and −1, without the trapped one, the uncounted state at a charge of +3 misses being stable by 0.18 eV.", "At a charge of +2 it has moved so far that it is really an interstitial beside a vacancy. Only the nearest neighbours are listed, so longer bonds may be left out."]}, "run_times": {"this_property": ["Our DFT code, r²SCAN single point (14 atoms, 3×3×3 k-mesh): 5 s on 4 vCPUs (AMD EPYC).", "Our DFT code, HSE06 single point (14 atoms, 3×3×3 k-mesh): 14 s on 16 vCPUs (AMD EPYC).", "Our DFT code, r²SCAN single point with band energies (14 atoms, 4×4×4 k-mesh, bands at 4 k-points): 10 s on 4 vCPUs (AMD EPYC).", "Our DFT code, r²SCAN DFPT Γ-point phonons, permittivity and Born charges with their ground state (14 atoms, 4×4×4 k-mesh, further k-points of its own for the field's response): 40 s on 16 vCPUs (AMD EPYC).", "pydefect, finite-size charge corrections, 23 runs: 2 to 5 s each on 4 vCPUs (AMD EPYC), summing to 64 s.", "Its runs, timed or not, include those on the perfect crystal, and any on an element, but not those behind its hull of competing phases."]}}